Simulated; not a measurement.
{"formula": "W7Mo", "space_group": "Im-3m", "property": "a calculation that gave no result", "of": {"calculation": "a search for hops in a learned potential", "settings": {"ion": "W", "by": "interstitial"}}, "method": {"name": "a search for hops in a learned potential, for the crystal as relaxed in r²SCAN", "program": "UPET 0.3.1, and the DFT code"}, "structure": {"cell": {"a": 6.336}, "sites": [["W", "6b", 0, 0.5, 0.5], ["W", "8c", 0.25, 0.25, 0.25], ["Mo", "2a", 0, 0, 0]], "relaxed_in": "r²SCAN", "starting_structure": "an ordered model of a disordered alloy, made by putting other elements into a structure from the Materials Project or the Crystallography Open Database and relaxing it with the learned potential PET-OMat"}, "ground_state": {"method": "r²SCAN", "program": "dft", "energy_above_hull_meV_per_atom": 8, "magnetic_order": "none"}, "notes_on_the_results": {"notes": ["No barrier is given for interstitial W, since the search in the learned potential failed to reach the saddle of a hop that may decide the barrier, and a second search, in PET-OMat, gave no sound path either. So DFT had no sound path to calculate. The search ran in the learned potential PET-MAD, in a supercell of 64 atoms that repeats every 11.0 Å, with the crystal's lattice held. The interstitial and its saddles were then relaxed again in a cell of 256 atoms (17.9 Å), whose energies are given. The interstitial can rest in several forms. Form A is at (0.38, 0.38, 0.50), with 1 Mo at 2.19 Å and 4 W at 2.35 to 2.63 Å (1 atom of Mo has moved 1.1 Å). Form B, which is 0.10 eV higher, is a pair of W atoms 2.22 Å apart that share one W2 site. Energies are counted from the interstitial's lowest form. The interstitial's lowest hop is one from form A to form B, in which 2 atoms move together, by 1.11 and 1.04 Å, with its saddle at 0.48 eV in the smaller cell. A saddle that is given only for the smaller cell couldn't be followed into the larger. Of 7 candidate hops, 3 were followed to a saddle, and 2 of those proved to be several hops in a row. As the potential relaxes them, without DFT, the hops that it followed to a saddle cross the crystal in all three directions at 0.48 eV, which fails a check and may be far off. That figure doesn't count as a value. Halfway along, and roughly relaxed by the potential in the smaller cell, one hop whose saddle wasn't reached lies at 0.49 eV. The search broke down there, so that is no result. Its band had its highest image at 7.89 eV when given up, which is no result either. The search was then repeated with PET-OMat as the potential. As the potential relaxes them, without DFT, the hops that it followed to a saddle cross the crystal in all three directions at 0.47 eV, which fails a check and may be far off. That figure doesn't count as a value. As the potential relaxes it, a form of the interstitial has equivalent places 0.7 Å apart, which the search counts as one. No saddle was sought for the step between them, so if the path needs that step, the barrier may be higher. Every barrier, place, length and energy here, but the perfect crystal's, comes from structures that the learned potential relaxed and DFT didn't. Fixed settings of the search for hops, unless a run says otherwise: BFGS relaxes the defect's forms to 0.015 eV/Å or for 150 steps, whichever comes first. A band starts with 5 to 9 images between its ends, and has springs of 1 eV/Å² and the improved tangent. FIRE moves it to 0.3 eV/Å or for 25 steps, and then, with its top image climbing and looser limits for the others, to 0.04 eV/Å or for 80 steps. A band that passes a resting place is split there. A top image that hasn't settled is then moved on its own, by BFGS. A hop is given up if its ends relax to other places, if over 0.12 eV/Å is left on its top image, or if an atom jumps over 2.2 Å between images. In a larger cell BFGS relaxes each form and saddle to 0.01 eV/Å or for 110 steps, with a saddle kept from moving along its band. Any band still running 120 minutes into the search is stopped, and so is any relaxation at 180 minutes. Within one search, any second potential only recalculates the energies, with no atom moved, and its figures aren't given here.", "The remaining notes are on the crystal's structure and ground state.", "The crystal lies 8 meV per atom above another structure of this formula, one from Alexandria in space group R-3m."]}, "run_times": {"this_calculation": ["The learned potential PET-MAD, relaxations and nudged elastic bands for an interstitial's hops (65 atoms, at least 3 paths, minima and saddles relaxed again with 257 atoms): 16 min on 16 vCPUs (AMD EPYC).", "The learned potential PET-OMat, relaxations and nudged elastic bands for an interstitial's hops (65 atoms, at least 2 paths, minima and saddles relaxed again with 257 atoms): 4.4 min on 16 vCPUs (Intel Xeon).", "Together these used 5.4 vCPU-hours."]}}